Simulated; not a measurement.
{"material": "Pm-3m BaZrO₃(110) on Pm-3m FeCo(110)", "what": "A dielectric film's permittivity, and the inverse capacitance of its ideal interface, calculated in r²SCAN+rVV10", "check_against_measurements": "The interface capacitance from this method failed its check against measurements, so it is only an ideal, abrupt interface's and shouldn't be taken for a real device's. On six measured capacitors it did worse than guessing, being about 60 m²/F too low for two of amorphous Al₂O₃, for which sapphire stood in, and from 7 too low to 9 too high for the others. The permittivities were far better than guessing, but also missed the bars that were set beforehand: the static one through a few crystals with soft modes, and the electronic one narrowly.", "cell": {"method": "Both lattices are from r²SCAN+rVV10 in VASP, and the electrode is strained to fit the film. This is the pair's smallest fit, whose faces needn't be those that would grow. The learned potential PET-MAD, with D3's dispersion, relaxed 32 placings and chose the endings and how the two lie. The potential has no spin, so it held the electrode rigid, with stand-ins for any Fe or Co. r²SCAN+rVV10 in our DFT code then relaxed the stack to 0.01 eV/Å, within any symmetry that it nearly had, and with the electrode's last 3 Å held where that potential left it. In DFT the electrode started as a ferromagnet. It wasn't searched for unstable modes, and nothing tests whether the two would react.", "film": {"bulk_lattice_lengths_A": [4.195, 4.195, 4.195], "atoms": 40, "thickness_between_outer_atoms_A": 23.2, "plane_at_the_interface_before_relaxing": "1 O"}, "electrode": {"bulk_lattice_lengths_A": [2.828, 2.828, 2.828], "atoms": 20, "thickness_between_outer_atoms_A": 7.8, "plane_at_the_interface_before_relaxing": "2 Fe and 2 Co", "strain_in_the_plane": "+4.9% and +4.9%"}, "shortest_distance_across": "2.11 Å, from the electrode's Fe to the film's O"}, "with_frozen_ions": {"method": "r²SCAN+rVV10, with electrons and then holes drawn in by a charged sheet over the film. The ions are frozen.", "program": "our DFT code", "no_value": "The gate changed the filling of the film's own levels by more than our limit, which is 2% of the added carriers, with both electrons and holes. That says nothing of a real stack's leakage, since this functional's gaps are too narrow and the levels may belong to the film's cut faces."}, "bulk_crystal": {"method": "The dielectric response of the film's bulk crystal in r²SCAN+rVV10, along the film's normal, at 0 K and in a fixed cell", "program": "our DFT code", "known_error": "Against measurements, the electronic value was 5% too high on average (41 crystals). The static one was a median of 5% off (43), but up to 60% too high where a mode is soft, and over three times too high in rutile.", "pressure_at_this_lattice_GPa": -0.2, "static_permittivity": 50.1, "electronic_permittivity": 4.51}, "structure": {"about": "As relaxed above. The first 40 atoms are the film's.", "cell_in_the_plane_A": [[4.195, 0.0], [0.0, 5.932]], "symbols": "O Ba Zr O O O Ba Zr O O O Ba Zr O O O Ba Zr O O O Ba Zr O O O Ba Zr O O O Ba Zr O O O Ba Zr O O Fe Co Fe Co Fe Co Fe Co Fe Co Fe Co Fe Co Fe Co Fe Co Fe Co", "positions_A": "2.36 1.98 38.31; 0.26 3.20 37.37; 2.36 0.39 37.23; 0.26 5.95 37.36; 2.36 4.45 35.97; 2.36 1.45 35.57; 0.26 0.19 34.27; 2.36 3.20 34.34; 0.26 3.13 34.33; 2.36 1.76 32.75; 2.36 4.71 32.92; 0.26 3.17 31.36; 2.36 0.21 31.35; 0.26 0.18 31.36; 2.36 4.60 29.92; 2.36 1.62 29.82; 0.26 0.20 28.39; 2.36 3.16 28.39; 0.26 3.16 28.39; 2.36 1.71 26.87; 2.36 4.68 26.94; 0.26 3.16 25.43; 2.36 0.20 25.43; 0.26 0.19 25.43; 2.36 4.61 23.98; 2.36 1.64 23.90; 0.26 0.20 22.47; 2.36 3.16 22.47; 0.26 3.16 22.48; 2.36 1.74 20.92; 2.36 4.69 21.03; 4.45 3.17 19.51; 2.36 6.13 19.51; 0.26 0.20 19.54; 2.35 4.56 18.09; 2.36 1.52 17.86; 0.28 6.07 16.62; 2.34 3.17 16.57; 4.45 3.16 16.81; 2.35 4.71 15.14; 2.71 0.23 6.00; 0.61 1.71 6.00; 0.61 0.23 7.89; 2.71 1.71 7.89; 2.70 0.23 9.84; 0.61 1.71 9.85; 0.60 0.22 11.81; 2.71 1.70 11.78; 2.68 0.33 13.76; 0.60 1.74 13.69; 2.71 3.20 6.00; 0.61 4.68 6.00; 0.61 3.20 7.89; 2.71 4.68 7.89; 2.71 3.20 9.84; 0.61 4.68 9.84; 0.61 3.21 11.78; 2.71 4.69 11.78; 2.70 3.13 13.67; 0.66 4.65 13.68"}, "run_times": ["structure search with the learned potential PET-MAD and D3 (60 atoms): 110 s on 16 vCPUs (AMD EPYC).", "r²SCAN+rVV10 relaxation of the stack in our DFT code (60 atoms): 1,449 s on 16 vCPUs (AMD EPYC).", "r²SCAN+rVV10 gating of the stack with frozen ions in our DFT code, 2 runs (60 atoms): 857 to 903 s each on 16 vCPUs (AMD EPYC).", "r²SCAN+rVV10 dielectric response of the bulk crystal in our DFT code (5 atoms): 16 s on 16 vCPUs (AMD EPYC)."]}